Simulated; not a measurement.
{"formula": "SrLaInO4", "space_group": "Pca2_1", "property": "point defect", "of": {"defect": "Ho on La's site"}, "method": {"name": "HSE06 supercell at one k-point, with the atoms held where r²SCAN left them after a search in PBEsol, and corrected for its size, with the 4f electrons of Ho held in the core, as many as Ho³⁺ has", "program": "VASP 6.6.1, with our DFT code for the band gap and the permittivities, and pydefect 0.10.1 for the correction", "known_error": "This sort of defect wasn't checked systematically, but donors' levels deeper than 0.1 eV were 0.3 eV from measured ones on average, and anion vacancies' 0.5 eV; any level at which the 4f shell of Ho gains or loses an electron is missing, and so is any charge that needs one."}, "notes": ["Charges from +2 to −2 were calculated, in a supercell of 112 atoms whose images lie 11.9 Å apart. There, at one mean-value k-point, away from Γ, VASP relaxed 16 defect structures with PBEsol, and then, with r²SCAN, the best at each charge that the defect held. A relaxation stops, often at its first step in the second functional, once it is predicted to gain under 4 meV more in the first or 8 meV in the second, and that gain is counted. One that runs out of steps may have up to 50 meV left. The size correction (after Kumagai and Oba) uses a static permittivity of 17.6 to 17.9 by axis.", "An electron that might trap itself beside it wasn't sought.", "The remaining notes are on the crystal's structure and ground state.", "The gap in r²SCAN is typically 20 to 30% too narrow, by our tests."], "caution": "Some of these results are doubtful; see the notes after them.", "values": {"stable_charges": null, "transition_levels": null}, "structure": {"cell": {"a": 12.557, "b": 5.945, "c": 5.86}, "sites": [["Sr", "4a", 0.1477, 0.2067, 0], ["La", "4a", 0.146, 0.6932, 0.4808], ["In", "4a", 0.0005, 0.2461, 0.4895], ["O", "4a", 0.0281, 0.46, 0.7804], ["O", "4a", 0.0324, 0.9511, 0.69], ["O", "4a", 0.1696, 0.3008, 0.4138], ["O", "4a", 0.1744, 0.7756, 0.0823]], "relaxed_in": "r²SCAN", "starting_structure": "a calculated one from the Materials Project"}, "ground_state": {"method": "r²SCAN", "program": "our DFT code", "energy_above_hull_meV_per_atom": 35, "magnetic_order": "none"}, "notes_on_the_results": {"notes": ["VASP then ran HSE06 on three of the defect's structures and on the perfect cell, with the atoms held. Those are the states that were stable in r²SCAN or might become so, and the hybrid hasn't tested any other charge. The valence-band top is the perfect cell's highest level, moved by r²SCAN's step from its k-point to the true top, and the gap of 4.3 eV is HSE06's by our DFT code.", "Its levels in HSE06 aren't settled, since the study in r²SCAN, with self-interaction taken out, traps a hole on it, and the hybrid binds it less than that study does, and by under 0.6 eV if at all, on a structure from that study.", "Counting from the valence-band top, the study from r²SCAN's energies, in the same gap, has (+1/0) at 0.58 eV. That study's energy at a charge of +1 isn't plain r²SCAN's, whose self-interaction tends to spread a carrier. The trapped hole's energy is taken from its orbital, as calculated in the same structure without that carrier. Not all of that study's levels are settled.", "These further numbers aren't settled. By HSE06's own states, at +2, +1 and 0, the metastable (+1/0) lies 0.13 eV above the valence-band top, and (+2/0) lies 0.23 eV above the valence-band top."]}, "run_times": {"this_property": ["Our DFT code, r²SCAN single point (28 atoms, 24 k-points): 27 s on 4 vCPUs (Intel Xeon 6975P-C).", "Our DFT code, HSE06 single point with band energies (28 atoms, 18 k-points, bands at 1 k-point): 2.5 min on 16 vCPUs (AMD EPYC).", "Our DFT code, r²SCAN single point with band energies (28 atoms, 75 k-points, bands at 4 k-points): 16 s on 4 vCPUs (AMD EPYC 9R05).", "Our DFT code, r²SCAN DFPT Γ-point phonons, permittivity and Born charges with their ground state (28 atoms, 24 k-points, further k-points of its own for the field's response): 7.1 min on 4 vCPUs (Intel Xeon 6975P-C).", "pydefect, finite-size charge corrections, 23 runs: 2 to 8 s each on 4 vCPUs, summing to 78 s.", "Its runs, timed or not, include those on the perfect crystal, and the semilocal search for the defect's structures."]}}